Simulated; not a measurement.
{"formula": "C20H6F10N2O2", "space_group": "P-1", "property": "Bader charges", "method": {"name": "r²SCAN+rVV10, with Bader's analysis of the density", "program": "our DFT code", "known_error": "In our tests on over 100 crystals, our DFT code's and VASP's mean charges of an element differed by 0.01 e in the median, and by about 0.3 e at most, in perchlorates, where our DFT code's match a calculation with all the electrons."}, "notes": ["Sites are numbered by element in the order of the structure's list, and are given only where an element's atoms differ by 0.05 e or more.", "A Bader charge is not an oxidation state: in a salt it's usually smaller, and in an alloy it also counts how the atoms share the space.", "Our own script averages the atoms' charges, and gives any maximum of the density on a bond between two like atoms of a non-metal or metalloid to those atoms.", "The remaining notes are on the crystal's structure and ground state.", "In a crystal of molecules, the gap in r²SCAN+rVV10 was typically 35 to 45% narrower than by G₀W₀ in our tests."], "values": {"mean_charges_e": {"C": 0.52, "H": 0.22, "O": -1.23, "N": -1.33, "F": -0.67}, "charges_of_unlike_sites_e": {"C1": 1.57, "C2": 0.62, "C3": -0.02, "C4": 0.67, "C5": 0.39, "C6": 0.07, "C7": 0.41, "C8": -0.02, "C9": -0.01, "C10": 0.01, "C11": 0.61, "C12": 0.65, "C13": 0.66, "C14": 0.64, "C15": 0.63, "C16": 1.61, "C17": 0.07, "C18": 0.67, "C19": 0.65, "C20": 0.62, "H1": 0.52, "H2": 0.06, "H3": 0.07, "H4": 0.07, "H5": 0.07, "H6": 0.5}, "mean_basin_volumes_Å3": {"C": 8.8, "H": 5.3, "O": 16.4, "N": 12.8, "F": 15.2}}, "structure": {"cell": {"a": 4.924, "b": 10.166, "c": 17.649, "alpha": 101.94, "beta": 96.72, "gamma": 91.48}, "sites": [["C", "2i", 0.0369, 0.1426, 0.1747], ["C", "2i", 0.0476, 0.1491, 0.3176], ["C", "2i", 0.0464, 0.7908, 0.079], ["C", "2i", 0.0459, 0.89, 0.6189], ["C", "2i", 0.0712, 0.7739, 0.9422], ["C", "2i", 0.0714, 0.9032, 0.7587], ["C", "2i", 0.0964, 0.3445, 0.0747], ["C", "2i", 0.135, 0.3215, 0.9382], ["C", "2i", 0.1466, 0.8399, 0.0192], ["C", "2i", 0.2044, 0.3899, 0.015], ["C", "2i", 0.1941, 0.6255, 0.3003], ["C", "2i", 0.201, 0.6913, 0.3776], ["C", "2i", 0.2679, 0.9822, 0.6309], ["C", "2i", 0.2863, 0.9991, 0.769], ["C", "2i", 0.3867, 0.0372, 0.7063], ["C", "2i", 0.3829, 0.4602, 0.1926], ["C", "2i", 0.3788, 0.5291, 0.2762], ["C", "2i", 0.395, 0.6602, 0.4337], ["C", "2i", 0.4179, 0.4358, 0.5885], ["C", "2i", 0.4267, 0.4995, 0.6661], ["H", "2i", 0.0368, 0.5676, 0.8211], ["H", "2i", 0.1081, 0.8415, 0.1391], ["H", "2i", 0.2169, 0.3589, 0.8919], ["H", "2i", 0.2787, 0.9308, 0.0319], ["H", "2i", 0.3324, 0.4818, 0.0293], ["H", "2i", 0.3555, 0.8323, 0.8722], ["O", "2i", 0.2848, 0.1528, 0.1726], ["O", "2i", 0.4, 0.5567, 0.8351], ["N", "2i", 0.1372, 0.4184, 0.1525], ["N", "2i", 0.1538, 0.8269, 0.8796], ["F", "2i", 0.0072, 0.6628, 0.2487], ["F", "2i", 0.0264, 0.7866, 0.3972], ["F", "2i", 0.0745, 0.1605, 0.4529], ["F", "2i", 0.253, 0.2425, 0.3323], ["F", "2i", 0.231, 0.4656, 0.5346], ["F", "2i", 0.2458, 0.593, 0.684], ["F", "2i", 0.3638, 0.0191, 0.5708], ["F", "2i", 0.3983, 0.0605, 0.8402], ["F", "2i", 0.4038, 0.7213, 0.5079], ["F", "2i", 0.4023, 0.8727, 0.2815]], "relaxed_in": "r²SCAN+rVV10", "starting_structure": "a measured one from the Crystallography Open Database"}, "ground_state": {"method": "r²SCAN+rVV10", "program": "our DFT code", "energy_above_hull_meV_per_atom": 314, "magnetic_order": "none"}, "notes_on_the_results": {"notes": ["The basins leave out 3% of the cell, where the density is under 0.001 electrons per bohr³.", "The remaining notes are on the crystal's structure and ground state.", "Its volume ends 5% smaller than in the measured structure from which it began. The calculation leaves out thermal and zero-point expansion."]}, "run_times": {"this_property": ["Our DFT code, r²SCAN+rVV10 single point with Bader charges (80 atoms, 56 k-points): 99 s on 16 vCPUs (Intel Xeon)."]}}